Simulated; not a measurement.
{"formula": "Ti2Ga", "space_group": "P6_3/mmc", "property": "relaxed structure and ground state", "method": {"name": "AM05", "program": "VASP 6.6.1", "in_general": "The crystal is relaxed with density functional theory in VASP, a plane-wave PAW code, using AM05, a GGA functional, with spin. DFT starts from a learned potential's guess (PET-MAD or PET-OMat) where that lies near the starting structure, and from the starting structure too where the guess goes far. A few collinear magnetic orders are tried wherever a moment survives, and the relaxation keeps the starting symmetry unless such an order lowers it. All this is at 0 K, for perfectly ordered crystals, without zero-point energy, spin–orbit coupling, a Hubbard U or long-range dispersion forces. VASP gives the energies, forces and stresses, and our own optimiser moves the atoms and the cell, with the stress corrected for the finite cutoff."}, "values": {"volume_Å3_per_atom": 15.56, "density_g_per_cm3": 5.89, "formation_energy_eV_per_atom": -0.444, "band_gap_eV": 0.0, "magnetic_order": "none"}, "structure": {"cell": {"a": 4.474, "c": 5.385}, "sites": [["Ti", "2a", 0, 0, 0], ["Ti", "2c", "1/3", "2/3", 0.25], ["Ga", "2d", "1/3", "2/3", 0.75]], "relaxed_in": "AM05", "starting_structure": "a measured one from the Crystallography Open Database", "before_relaxation": {"space_group": "P6_3/mmc", "cell": {"a": 4.51, "c": 5.5}, "sites": [["Ti", "2a", 0, 0, 0], ["Ti", "2c", "1/3", "2/3", 0.25], ["Ga", "2d", "1/3", "2/3", 0.75]]}}, "measured": ["Measured at an unlisted temperature: a = 4.510 Å and c = 5.500 Å (Poroshkovaya Metallurgiya, page 90, 1983; COD 1522382). The relaxed volume is 3.6% smaller."], "notes_on_the_results": {"notes": ["Relaxed Ti₂Ga: space group P6_3/mmc, 6 atoms in the primitive cell, 15.56 Å³ per atom, 5.89 g/cm³", "Neighbours: Ti1 has 8 Ti (2 at 2.69 and 6 at 2.91 Å) and 6 Ga at 2.91 Å. Ti2 has 5 Ga (3 at 2.58 and 2 at 2.69 Å) and 6 Ti at 2.91 Å. Ga has 11 Ti (3 at 2.58, 2 at 2.69 and 6 at 2.91 Å). The shortest Ga–Ga distance is 3.73 Å.", "Formation energy: −0.444 eV per atom, from ω-Ti (space group P6/mmm; AM05 puts this form 16 meV per atom lower than hcp Ti) and α-Ga (space group Cmce).", "Magnetism: no moments. No lower state came from starting with parallel or opposed spins.", "Band gap (AM05): none, so it is a metal. The density of states at the Fermi level, averaged over about 0.1 eV, is 1.22 per eV per atom."]}, "run_times": {"this_calculation": ["VASP, AM05 single point, 10 runs: from 24 s (6 atoms, 4×4×4 k-mesh, spin-polarised, light settings) to 2.1 min (12 atoms, 144 k-points, spin-polarised, light settings) on 16 vCPUs, summing to 7.7 min.", "The learned potential PET-OMat, finite-difference Hessian to precondition DFT's relaxation (6 atoms): 8 s on 4 vCPUs (Intel Xeon).", "VASP, AM05 relaxation (6 atoms, 294 k-points, 3 steps): 50 s on 16 vCPUs (Intel Xeon).", "VASP, AM05 single point with band energies (6 atoms, 648 k-points, bands at 114 k-points): 62 s on 16 vCPUs (AMD EPYC).", "Together these used 2.5 vCPU-hours."]}}